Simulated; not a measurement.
{"formula": "GaAs", "crystal": "GaAs", "space_group": "F-43m", "property": "how much a point defect lowers the lattice thermal conductivity", "of": {"defect": "P on Ga's site", "site": "4a (0, 0, 0)", "charge": 1, "unpaired_electrons": 1, "guest's_distance_from_that_site_in_r²SCAN_Å": 0.0, "masses_amu": {"P": 31.0, "Ga": 69.7}, "1e20_per_cm3_as_percent_of_the_atoms": 0.23}, "series": ["Defects on Ga's site in GaAs, at a charge of +1, as scatterers of heat", "P on Ga's site in GaAs, at each charge, as a scatterer of heat", "P on Ga's site in different crystals, at a charge of +1, as a scatterer of heat"], "method": {"programs": "VASP 6.6.1 for the forces, phono3py 4.13 for three-phonon scattering and the Boltzmann equation, FourPhonon 1.3 for four-phonon scattering, and our own scripts for the sum over the three lowest branches, isotope scattering (by Tamura's formula), relaxations, force constants and T-matrix", "steps": ["The defect's spin and starting structure were taken from a separate search of ours in VASP, among several structures. By that search's energies in r²SCAN, set against HSE06's band edges, this is its stable charge for Fermi levels from 0.54 to 0.9 eV above the valence-band top, in a gap of 1.36 eV.", "It was relaxed in r²SCAN in supercells of 64 and 216 sites, and from r²SCAN's structure in HSE06 and in PBEsol in 64, each at that method's own lattice constants, in a uniform background charge, with its spin held. Since one k-point can distort a defect in the small supercell, r²SCAN relaxed it there with 4 symmetric ones, and the force that one alone then leaves was taken out of the other two methods' relaxations. Its distances and stretching constants are given for the large supercell in r²SCAN, and for the small one in the other two. ", "In each of those, force constants were calculated for the guest and its first neighbours, and for any far-moved or spin-bearing atoms and their neighbours, by moves of ±0.02 Å, with symmetry used for equivalent atoms. In r²SCAN's small supercell that was done for the nearest 17 atoms, out to about the second neighbours, and every method takes the outer ones' part from there. HSE06 and PBEsol take the change from the small supercell to the large one from r²SCAN. Further out, to about 11 Å, the change in the force constants comes from the defect's strain and the pure crystal's third-order constants.", "Each phonon's rate of scattering is the T-matrix's, which holds to all orders for one defect in an endless crystal (after Mingo and others, 2010). It's averaged over the defect's orientations, multiplied by the concentration, and added to the phonon's other rates. A rate that is given for a frequency is a weighted mean over the phonons within about 12% of it, each scaled to it as the fourth power (or within about 20% and as the square, for the pure crystal's). So near a sharp resonance it can be far from the rate at that very frequency. Mass and bonds interfere, so their separate parts don't add up to the whole. A resonance here is a frequency at which one scattering channel's phase shift rises through an odd multiple of π/2, where that channel scatters as strongly as it can. It may be sharp or very broad, and is counted only if the shift goes on by at least 0.1π before it falls back. The shifts are found with the crystal's spectrum smoothed over about 0.2% of its highest frequency, so a resonance that needs a sharper feature of that spectrum, such as a flat band's edge, isn't counted. In 200 tests on coarser grids of frequencies and wavevectors, 96% gave the same result within 3%. In the others the lowest resonance moved by up to 60%, or was found on only one grid.", "The pure crystal was relaxed in each method, at 0 K and with no thermal expansion. HSE06's was relaxed in r²SCAN with the hybrid's change in the forces and stress added, as found in a supercell of 64 atoms.", "Its harmonic force constants come from moving each atom by ±0.02 Å, in r²SCAN in a supercell of 216 atoms. HSE06's and PBEsol's are those, plus the method's own difference from r²SCAN in 64 atoms. Each supercell has one k-point, away from Γ, and a cutoff of 420 eV. The host's Ga has its d shell in the PAW core. The dipoles' long-range part has VASP's Born charges in PBEsol, and the electronic permittivity in r²SCAN from our DFT code. It's multiplied by 1.01 in HSE06 and 0.88 in PBEsol, as fitted to their distant force constants.", "Its third- and fourth-order constants were fitted to the forces in small, randomly shaken supercells, in r²SCAN and in PBEsol. HSE06 has no fit of its own. It takes r²SCAN's, with the third order multiplied by 1.03, the ratio of the two methods' cubic forces in one shaken supercell.", "The conductivity is the lattice's alone, with three-phonon, four-phonon and natural isotope scattering, and is a mean over directions unless one is named. Relaxation times were summed over a mesh of 29,791 wavevectors, except in the three lowest branches, which our own script summed over 6,000 distinct ones that crowd towards Γ. There the three- and four-phonon rates are interpolated, with the three-phonon ones near Γ calculated on meshes two and four times as fine. For longer waves than were calculated, both are taken to fall as the square of the frequency. What the full solution of the Boltzmann equation adds to the relaxation times' result was taken from a mesh of 9,261 wavevectors, and the tunnelling between branches was added."], "known_error": "This method missed our pass mark against measurements at 300 K. For 11 impurities that give few free carriers, r²SCAN's added thermal resistivity is typically off by a factor of 1.6, either way, where the mark was 1.5. The worst three are off by 2.5 to 3, and the conductivity itself typically by 22%. Of 21 pairs of their samples that differ clearly, 15 are in the right order. A twelfth impurity gave no result. It's much worse for dopants that give free carriers. For five in Si, 3C-SiC and GaN, the measured added resistivity is typically four times r²SCAN's, and can be far more, probably because the carriers' own scattering is left out. So these values aren't those of a crystal with that many free carriers. The change in the force constants is cut off beyond the nearest atoms, in every method alike. Against r²SCAN's own forces for a frozen sound wave, on ten dopants, that put the bonds' part of the scattering off by about 10% in the middle of the acoustic band, and by a typical factor of 1.5 (2.7 at worst) at the lowest frequencies tested, either way. Against published calculations of 12 defects, r²SCAN's added resistivity is within 40% for nine. For three shallow dopants it's about two to four times smaller than theirs, which we haven't explained."}, "results": {"r²SCAN": {"mean_conductivity_at_300_K_without_free_carriers_W_per_m_K": {"pure": 43.2, "1e17 per cm³": 42.9, "1e18 per cm³": 41.3, "1e19 per cm³": 33.3, "1e20 per cm³": 18.3, "1e21 per cm³": 6.29}, "defects_per_cm3_that_lower_it_by": {"a tenth": 2.8e+18, "half": 6.2e+19}, "with_1e20_defects_per_cm3": {"fall_at_300_K_percent": 58, "added_thermal_resistivity_at_300_K_m_K_per_kW": 31, "conductivity_at_300_K_with_part_of_the_scattering_W_per_m_K": {"the change of mass alone": 38.7, "the change of the bonds alone": 19.1}, "other_conductivities_W_per_m_K": {"at 200 K": {"pure": 70.5, "with_defects": 24.2}, "at 400 K": {"pure": 30.7, "with_defects": 14.8}, "at 600 K": {"pure": 19.0, "with_defects": 10.8}, "with boundaries that limit free paths to 20 nm, at 300 K": {"pure": 7.19, "with_defects": 5.15}, "with boundaries that limit free paths to 100 nm, at 300 K": {"pure": 16.6, "with_defects": 8.95}, "with boundaries that limit free paths to 1000 nm, at 300 K": {"pure": 31.2, "with_defects": 12.7}}, "below_which_half_of_the_heat_is_carried_by_relaxation_times_at_300_K": {"frequency_THz": {"pure": 1.8}, "free_path_nm": {"pure": 190}}, "mean_scattering_rates_of_phonons_at_300_K_per_ns": {"0.5 THz": {"by_their_mass_alone": 0.0033, "in_the_pure_crystal": 2.2}, "1 THz": {"by_their_mass_alone": 0.061, "in_the_pure_crystal": 4.8}, "1.5 THz": {"by_their_mass_alone": 0.41, "in_the_pure_crystal": 9.0}, "2 THz": {"by_their_mass_alone": 2.6, "in_the_pure_crystal": 30}, "3 THz": {"in_the_pure_crystal": 49}, "4 THz": {"by_their_mass_alone": 3.5, "in_the_pure_crystal": 85}}}, "lowest_resonance": "none up to 4.6 THz, below which over 90% of the pure crystal's heat is carried", "the_guest's_neighbours": [{"to": "4 As", "distance_Å": 2.47, "stretching_constant_eV_per_Å2": 2.8}], "Ga's_neighbours_in_the_pure_crystal": [{"to": "4 As", "distance_Å": 2.46, "stretching_constant_eV_per_Å2": 5.9}], "principal_stiffnesses_against_moving_that_atom_alone_eV_per_Å2": {"P": [8.0, 8.0, 8.0], "Ga in the pure crystal": [9.6, 9.6, 9.6]}}, "HSE06": {"mean_conductivity_at_300_K_without_free_carriers_W_per_m_K": {"pure": 46.9, "1e17 per cm³": 46.6, "1e18 per cm³": 44.5, "1e19 per cm³": 35.2, "1e20 per cm³": 18.9, "1e21 per cm³": 6.42}, "defects_per_cm3_that_lower_it_by": {"a tenth": 2.3e+18, "half": 5.4e+19}, "with_1e20_defects_per_cm3": {"fall_at_300_K_percent": 60, "added_thermal_resistivity_at_300_K_m_K_per_kW": 32, "conductivity_at_300_K_with_part_of_the_scattering_W_per_m_K": {"the change of mass alone": 41.9, "the change of the bonds alone": 19.8}, "other_conductivities_W_per_m_K": {"at 200 K": {"pure": 76.5, "with_defects": 24.8}, "at 400 K": {"pure": 33.4, "with_defects": 15.4}, "at 600 K": {"pure": 20.8, "with_defects": 11.3}, "with boundaries that limit free paths to 20 nm, at 300 K": {"pure": 7.42, "with_defects": 5.26}, "with boundaries that limit free paths to 100 nm, at 300 K": {"pure": 17.3, "with_defects": 9.14}, "with boundaries that limit free paths to 1000 nm, at 300 K": {"pure": 33.3, "with_defects": 13.0}}, "below_which_half_of_the_heat_is_carried_by_relaxation_times_at_300_K": {"frequency_THz": {"pure": 1.8}, "free_path_nm": {"pure": 220}}, "mean_scattering_rates_of_phonons_at_300_K_per_ns": {"0.5 THz": {"by_their_mass_alone": 0.0032, "in_the_pure_crystal": 1.9}, "1 THz": {"by_their_mass_alone": 0.057, "in_the_pure_crystal": 4.4}, "1.5 THz": {"by_their_mass_alone": 0.37, "in_the_pure_crystal": 7.9}, "2 THz": {"by_their_mass_alone": 2.3}, "4 THz": {"by_their_mass_alone": 3.6, "in_the_pure_crystal": 70}}}, "lowest_resonance": "none up to 4.7 THz, below which over 90% of the pure crystal's heat is carried", "the_guest's_neighbours": [{"to": "4 As", "distance_Å": 2.45, "stretching_constant_eV_per_Å2": 3.4}], "Ga's_neighbours_in_the_pure_crystal": [{"to": "4 As", "distance_Å": 2.45, "stretching_constant_eV_per_Å2": 6.1}], "principal_stiffnesses_against_moving_that_atom_alone_eV_per_Å2": {"P": [8.9, 8.9, 8.9], "Ga in the pure crystal": [10.0, 10.0, 10.0]}}, "PBEsol": {"mean_conductivity_at_300_K_without_free_carriers_W_per_m_K": {"pure": 36.9, "1e17 per cm³": 36.8, "1e18 per cm³": 36.0, "1e19 per cm³": 31.1, "1e20 per cm³": 19.0, "1e21 per cm³": 7.73}, "defects_per_cm3_that_lower_it_by": {"a tenth": 5.3e+18, "half": 1.1e+20}, "with_1e20_defects_per_cm3": {"fall_at_300_K_percent": 48, "added_thermal_resistivity_at_300_K_m_K_per_kW": 25, "conductivity_at_300_K_with_part_of_the_scattering_W_per_m_K": {"the change of mass alone": 33.9, "the change of the bonds alone": 19.7}, "other_conductivities_W_per_m_K": {"at 200 K": {"pure": 61.0, "with_defects": 26.2}, "at 400 K": {"pure": 26.2, "with_defects": 15.1}, "at 600 K": {"pure": 16.1, "with_defects": 10.6}, "with boundaries that limit free paths to 20 nm, at 300 K": {"pure": 6.14, "with_defects": 4.69}, "with boundaries that limit free paths to 100 nm, at 300 K": {"pure": 13.6, "with_defects": 8.33}, "with boundaries that limit free paths to 1000 nm, at 300 K": {"pure": 25.8, "with_defects": 12.7}}, "below_which_half_of_the_heat_is_carried_by_relaxation_times_at_300_K": {"frequency_THz": {"pure": 1.6}, "free_path_nm": {"pure": 250}}, "mean_scattering_rates_of_phonons_at_300_K_per_ns": {"0.5 THz": {"by_their_mass_alone": 0.0041, "in_the_pure_crystal": 1.9}, "1 THz": {"by_their_mass_alone": 0.078, "in_the_pure_crystal": 5.0}, "1.5 THz": {"by_their_mass_alone": 0.61, "in_the_pure_crystal": 11}, "2 THz": {"by_their_mass_alone": 4.0, "in_the_pure_crystal": 44}, "3 THz": {"by_their_mass_alone": 22, "in_the_pure_crystal": 70}, "4 THz": {"by_their_mass_alone": 3.2, "in_the_pure_crystal": 130}}}, "lowest_resonance": "none up to 4.3 THz, below which over 90% of the pure crystal's heat is carried", "the_guest's_neighbours": [{"to": "4 As", "distance_Å": 2.44, "stretching_constant_eV_per_Å2": 3.6}], "Ga's_neighbours_in_the_pure_crystal": [{"to": "4 As", "distance_Å": 2.46, "stretching_constant_eV_per_Å2": 5.9}], "principal_stiffnesses_against_moving_that_atom_alone_eV_per_Å2": {"P": [8.4, 8.4, 8.4], "Ga in the pure crystal": [9.3, 9.3, 9.3]}}}, "structure": {"host": {"cell_in_Å": {"r²SCAN": {"a": 5.672}, "HSE06": {"a": 5.667}, "PBEsol": {"a": 5.683}}, "sites_in_r²SCAN": [["Ga", "4a", 0.0, 0.0, 0.0], ["As", "4c", 0.25, 0.25, 0.25]], "starting_structure": "a measured one from the Crystallography Open Database"}, "the_guest's_place_in_r²SCAN_as_fractions_of_the_cell": [0.0, 0.0, 0.0], "nearby_atoms_in_r²SCAN_in_Å_from_the_guest_with_x_along_a_and_y_in_the_plane_of_a_and_b": [["P", 0.0, 0.0, 0.0], ["As", 1.42, 1.42, 1.42], ["As", -1.42, -1.42, 1.42], ["As", -1.42, 1.42, -1.42], ["As", 1.42, -1.42, -1.42], ["Ga", 2.85, 2.85, -0.03], ["Ga", -2.85, -2.85, -0.03], ["Ga", -2.85, -0.03, -2.85], ["Ga", 0.03, 2.85, -2.85], ["Ga", 2.85, -0.03, 2.85], ["Ga", 0.03, -2.85, 2.85], ["Ga", 2.85, -2.85, 0.03], ["Ga", -0.03, -2.85, -2.85], ["Ga", 2.85, 0.03, -2.85], ["Ga", -2.85, 2.85, 0.03], ["Ga", -2.85, 0.03, 2.85], ["Ga", -0.03, 2.85, 2.85]]}, "notes": {"on all the methods": ["These values are for this defect alone, spread at random, with no clusters or precipitates. The higher concentrations may be far more than the crystal can dissolve.", "A charged defect comes with free carriers or with other defects that balance its charge, and their own scattering is left out, as is any heat that carriers conduct. For a shallow dopant, the free carriers can scatter more than the dopant does.", "The charge's pull on the ions is included only within the supercell. In 16 tests in r²SCAN, carrying it on to 11 Å by Coulomb's law typically raised the added resistivity by about 10% (from −4 to +21%), so it's probably a little low here, unless other charges screen that pull. The rates at the lowest frequencies typically rose by half, and at most nearly threefold, while some others fell. In 56 more tests it moved the lowest resonance by over 10% in about a tenth, and at most by a factor of two.", "Scattering by the defect's spin, or by its hopping between equivalent distortions, is left out.", "Spin–orbit coupling is left out.", "In r²SCAN, the added resistivity at 1e20 per cm³ changes by 1.2% without the finest mesh of wavevectors, by relaxation times, and by 5% if the second neighbours' own force constants come from the strain alone.", "In the small supercell, one k-point leaves a force of up to 0.31 eV/Å in r²SCAN on the structure that was relaxed with several. So the defect feels its periodic images strongly there, and the other methods' differences from r²SCAN are less sure.", "The pure crystal's own force constants and scattering rates were calculated once beforehand, in 113 core-hours, which the runs below leave out.", "VASP prints its BRMIX warning once in a charged cell's first, rough run, since that starts from neutral atoms' density. That one is harmless."], "on r²SCAN": ["Left free, it lost some of the symmetry of r²SCAN's structure in the small supercell, but gained only 8 meV by that. The single k-point lacks that symmetry too and is the likely cause, so it was relaxed again with the symmetry held, and that is the structure used."], "on HSE06": ["Force constants that should be equal differ from their mean by up to 0.65 eV/Å², or 6% of a host atom's stiffness, so they are rough.", "Left free, it lost some of the symmetry of r²SCAN's structure in the small supercell, but gained under 1 meV by that. The single k-point lacks that symmetry too and is the likely cause, so it was relaxed again with the symmetry held, and that is the structure used."], "on PBEsol": ["Force constants that should be equal differ from their mean by up to 0.45 eV/Å², or 4.5% of a host atom's stiffness, so they are rough.", "Left free, it lost some of the symmetry of r²SCAN's structure in the small supercell, but gained only 1 meV by that. The single k-point lacks that symmetry too and is the likely cause, so it was relaxed again with the symmetry held, and that is the structure used."]}, "run_times": ["r²SCAN relaxation in VASP, 4 runs (64 to 216 atoms): 635 to 1,577 s each on 32 vCPUs (AMD EPYC, Intel Xeon).", "r²SCAN relaxation in VASP (64 atoms): 128 s on 16 vCPUs (AMD EPYC).", "r²SCAN force constants in VASP, 4 runs (64 atoms): 1,127 to 2,145 s each on 16 vCPUs (AMD EPYC).", "the change in the force constants, and the supercell's stability, 14 runs: 1 to 3 s each on 4 vCPUs (AMD EPYC, Intel Xeon).", "r²SCAN force constants in VASP, 2 runs (216 atoms): 2,247 to 3,412 s each on 32 vCPUs (AMD EPYC).", "the change in the force constants, matched between the supercells, 3 runs: 2 s each on 4 vCPUs (AMD EPYC).", "the T-matrix, and the Boltzmann equation in phono3py, 3 runs: 364 to 445 s each on 16 vCPUs (AMD EPYC).", "the scattering's phase shifts, for any resonances, 3 runs: 83 to 125 s each on 16 vCPUs (AMD EPYC).", "HSE06 relaxation in VASP, 2 runs (64 atoms): 908 to 952 s each on 16 vCPUs (AMD EPYC).", "HSE06 single point, with the orbitals' phases, in VASP (64 atoms): 500 s on 16 vCPUs (AMD EPYC).", "HSE06 force constants in VASP, 5 runs (64 atoms): 1,024 to 2,012 s each on 16 vCPUs (AMD EPYC, Intel Xeon).", "PBEsol relaxation in VASP, 2 runs (64 atoms): 139 to 230 s each on 16 vCPUs (AMD EPYC).", "PBEsol force constants in VASP, 2 runs (64 atoms): 434 to 807 s each on 16 vCPUs (AMD EPYC)."]}